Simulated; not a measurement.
{"formula": "Sc2VPd9", "space_group": "P4/mmm", "property": "magnetic ground state among collinear orders", "method": {"name": "r²SCAN", "program": "dft", "known_error": "On metals of V to Ni other than oxides and halides in our tests, it told rightly whether a magnet has a net moment or is an antiferromagnet in 82 of 96, made strong magnets' net moments 14% too large on average, and gave moments to 13 of 22 that have no magnetic order. Its competing phases and elements may have used any of our builds. Put on one zero, their energies agreed within 0.13 meV per atom in nine of ten, but about one magnetic run in fifty ended in another state."}, "notes": ["The moments are spins alone, and a site's is that within a sphere whose radius is about 0.4 of its atom's shortest bond.", "Plain r²SCAN's moments in the antiferromagnetic metals that we tested were about right where the measured ones are large, but 1 to 2 μB too high where those are about 2 μB or less. Plain r²SCAN also gives moments, small or large, to many metals that have no magnetic order."], "caution": "Some of these results are doubtful; see the notes after them.", "values": {"magnetic_order": "antiferromagnetic", "kind_of_order_is_decided_in_this_method": true, "net_moment_μB_per_formula_unit": 0.0, "site_moments_μB": {"V": [1.6, -1.6]}, "list_of_orders": [{"order": "the ground state's order (spins opposed in all of the V–V pairs at 3.93 Å and all at 11.85 Å)", "energy_meV_per_magnetic_atom": -45}, {"order": "spins opposed in all of the V–V pairs at 3.93 Å and none at 11.85 Å", "energy_meV_per_magnetic_atom": -38}, {"order": "spins opposed in half of the V–V pairs at 3.93 Å and none at 11.85 Å", "energy_meV_per_magnetic_atom": -13.6}, {"order": "spins opposed in half of the V–V pairs at 3.93 Å and all at 11.85 Å", "energy_meV_per_magnetic_atom": -9.8}, {"order": "parallel spins (1.2 μB on V)", "energy_meV_per_magnetic_atom": 0}]}, "structure": {"cell": {"a": 3.935, "c": 11.847}, "sites": [["Sc", "2g", 0, 0, 0.3335], ["V", "1a", 0, 0, 0], ["Pd", "1c", 0.5, 0.5, 0], ["Pd", "2e", 0, 0.5, 0.5], ["Pd", "2h", 0.5, 0.5, 0.3292], ["Pd", "4i", 0, 0.5, 0.1584]], "relaxed_in": "r²SCAN", "starting_structure": "a calculated one from the Alexandria database"}, "ground_state": {"method": "r²SCAN", "program": "dft", "energy_above_hull_meV_per_atom": 0}, "notes_on_the_results": {"notes": ["By their coarse meshes of k-points, the list's energies can be several meV off.", "Spins are opposed in all of the V–V pairs at 3.93 Å and in none at 5.56 Å. The spins form alternating (111) layers, 2.7 Å apart.", "This is the lowest state found from seven collinear starts. The list's distances and energies, per V, are from rougher runs with fewer k-points, on the structure relaxed from parallel spins. With the two compared states relaxed and with the full k-points, this state lies 64 meV per V below parallel spins. The list leaves out further states, from +5.9 up."]}}